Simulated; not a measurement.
{"formula": "Na3UTe4", "space_group": "P2/c", "property": "effective masses", "method": {"name": "r²SCAN+rVV10 without spin–orbit coupling or phonons, as the bare bands' conductivity masses, averaged over each edge's carriers at 300 K", "program": "The DFT code and BoltzTraP2 26.3.1"}, "notes": ["A carrier's mass is the harmonic mean over directions.", "The distance to the next band is the least at one k-point, among the states within 0.1 eV of the edge.", "The moments are held in their order, which a real crystal may have lost at 300 K. Another order, even of nearly the same energy, can halve or double a heavy mass.", "Values are capped at 50 mₑ. A heavier mass is only rough, and the interpolation's noise can make it far too light.", "In reality an actinide's 5f bands are much changed by spin–orbit coupling and by correlation, which are left out, so the figures for any edge that is made of them are only a rough guide.", "The remaining notes are on the crystal's structure and ground state.", "A partly filled 5f shell has several states in r²SCAN, and a calculation can end in one that is up to 0.1 eV per atom above the lowest, with another gap and another ranking of the magnetic orders.", "The ground state's moments on uranium are the spins alone, without the orbital moments that spin–orbit coupling brings. The real moments on uranium, and their order, may be quite different, or they may vanish.", "With moments on an open 5f shell, the gap in r²SCAN+rVV10 was typically one to two thirds of HSE06's in our tests, both without spin–orbit coupling, which may narrow them.", "r²SCAN+rVV10 can choose the wrong magnetic order, or give one to a crystal that really has none."], "caution": "Some of these results are doubtful; see the notes after them.", "values": {"electron_mass_mₑ": 13, "electron_masses_by_direction_mₑ": {"at 3° from c": 4.9, "at 3° from the normal to the bc plane": "over 50", "along b": "over 50"}, "electron_density_of_states_mass_mₑ": 13, "effective_density_of_conduction_states_at_300_K_per_cm3": 1.1e+21, "distance_to_the_next_conduction_band_of_its_spin_eV": 0.0, "hole_mass_mₑ": 1.5, "hole_masses_by_direction_mₑ": {"along [101]": 0.87, "along b": 1.1, "along [10−1]": 35}, "hole_density_of_states_mass_mₑ": 3.8, "effective_density_of_valence_states_at_300_K_per_cm3": 1.9e+20, "distance_to_the_next_valence_band_of_its_spin_eV": 0.0}, "structure": {"cell": {"a": 7.761, "b": 9.014, "c": 7.684, "beta": 109.97}, "sites": [["Na", "2e", 0, 0.1135, 0.25], ["Na", "2e", 0, 0.6298, 0.25], ["Na", "2f", 0.5, 0.8807, 0.25], ["U", "2f", 0.5, 0.3648, 0.25], ["Te", "4g", 0.2569, 0.1405, 0.0168], ["Te", "4g", 0.273, 0.3895, 0.4988]], "relaxed_in": "r²SCAN+rVV10", "starting_structure": "a calculated one from the Alexandria database"}, "ground_state": {"method": "r²SCAN+rVV10", "program": "dft", "energy_above_hull_meV_per_atom": 21, "magnetic_order": "antiferromagnetic"}, "notes_on_the_results": {"notes": ["Electrons: 4.92 mₑ at 3° from c, 54 at 3° from the normal to the bc plane and 81 along b, with a harmonic mean of 12.8. Their density-of-states mass, with all bands and valleys, is 12.5 mₑ. At the edge's own wavevector, the next band of its spin lies 0.02 eV higher. Among the states within 0.1 eV of the edge, that vertical distance falls to zero.", "The magnetic cell is twice as large as the crystal's primitive cell. That folds the bands, so the next band can be the same one, brought from another wavevector.", "The remaining notes are on the crystal's structure and ground state.", "The ground state's band edges weren't searched for again with spin–orbit coupling, so its gap with that may be too wide."], "on_the_method": {"known_error": "We have no test on magnets or on bands as narrow as its electrons', whose masses depend strongly on the functional, and whose real carriers often hop as small polarons."}}, "run_times": {"this_property": ["r²SCAN+rVV10 single point with band energies, 7 runs (32 atoms, 45 k-points, spin-polarised): from 52 s (bands at 2 k-points) to 13 min (bands at 320 k-points) on 16 vCPUs (Intel Xeon), summing to 40 min.", "BoltzTraP2, band interpolation and Boltzmann transport (32 atoms, 32 bands, 469 irreducible k-points): 22 s on 4 vCPUs (Intel Xeon).", "Together these used 11 vCPU-hours."]}}